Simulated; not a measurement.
{"formula": "HoCuAs2", "space_group": "P4/nmm", "property": "optical response and colour of a metal", "method": {"name": "r²SCAN", "program": "our DFT code", "known_error": "In our tests on 21 metals, its reflectance near 633 nm missed the measured one by 4 percentage points in the median, but by 19 to 28 in copper, TiN and AuAl₂, and in an earlier test by 38 in VN."}, "notes": ["The spectrum is that of independent particles, without local fields or spin–orbit coupling. The free electrons' damping isn't calculated, but taken as 0.1 eV. The transitions between bands are smeared by 0.1 eV, and their lifetimes, which would smooth peaks and dips, are left out.", "A reflectance is a flat surface's at normal incidence, and the colour is that of its mirror reflection in daylight. They and ε are means over polarisations. The film is free-standing and has that mean ε, and the sunlight is AM1.5G. The sphere is far smaller than the wavelength, and a value for a range is a mean over photon energy. The dip is the lowest clear local minimum from 390 to 750 nm, and its place is only rough.", "r²SCAN puts the filled d bands of Cu too high, so any transitions from them begin too low, in a true metal by some tenths of an eV. The 4f electrons of Ho are held in the core, so every transition from or to them is missing.", "The lowest plasmon is taken as the first energy at which ε₁ rises through zero with an ε₂ under 2, or under 5 if that zero is sharp. The strongest peak of energy loss can lie far higher. Over 8 eV ε₁ often grazes zero, so the plasmon can be many eV wide, and another zero could have counted. Its energy hasn't been tested against measurement.", "The remaining notes are on the crystal's structure and ground state.", "Ho is calculated as trivalent, with its 4f electrons held in the core, so their moment and levels are left out. Its PAW file is pslibrary's, regenerated with an added f projector that was set by agreement with VASP."], "structure": {"origin_choice": 2, "cell": {"a": 3.867, "c": 9.837}, "sites": [["Ho", "2c", 0.25, 0.25, 0.2645], ["Cu", "2a", 0.75, 0.25, 0], ["As", "2b", 0.75, 0.25, 0.5], ["As", "2c", 0.25, 0.25, 0.8405]], "relaxed_in": "r²SCAN", "starting_structure": "a calculated one from the Materials Project"}, "values": {"unscreened_plasma_energy_of_free_electrons_eV": 5.38, "least_unscreened_plasma_energy_over_polarisations_eV": 1.27, "polarisation_of_plasmon_and_onset": "across c", "lowest_plasmon_eV": 17.31, "interband_onset_eV": null, "reflectance_percent": {"450 nm": 39, "550 nm": 43, "633 nm": 49, "650 nm": 49}, "permittivity_at_633_nm": {"ε1": 2.4, "ε2": 13}, "dip_in_reflectance": {"wavelength_nm": 470, "reflectance_percent": 37}, "interband_ε2": {"0.5 eV": 24, "0.75 eV": 20, "1 eV": 12, "1.25 eV": 11, "1.5 eV": 11, "2 eV": 12, "3 eV": 13, "5 eV": 7.8}, "colour_CIELAB": {"L*": 72, "a*": 5, "b*": 6, "C*": 8}, "sunlight_absorbed_by_an_opaque_piece_percent": 46, "daylight_through_a_10_nm_film_percent": 37, "width_of_hyperbolic_range_eV": 0.96, "absorption_of_a_small_sphere_in_water_um2_per_um3": {"400 to 700 nm": 16, "700 to 1350 nm": 6.0}, "mean_interband_ε2_from_800_to_2500_nm": 15}, "ground_state": {"method": "r²SCAN", "program": "our DFT code", "energy_above_hull_meV_per_atom": 0, "magnetic_order_without_4f_moments": "none"}, "notes_on_the_results": {"notes": ["The free electrons' plasma energy is 5.38 eV (6.5 across c and 1.3 along c). The plasmon is given for light polarised across c, where the crystal conducts best. That polarisation's ε₁ first rises through zero at 2.34 eV, but with an ε₂ of 8.6 that is too damped to count as a plasmon. The lowest zero that is sharp, or has little loss, is the plasmon at 17.31 eV.", "Up to 8 eV, the mean ε₂ of the transitions between bands has a local peak of 15 at 4.0 eV. For light polarised across c, the ε₂ of the transitions between bands is already over 1 at 0.3 eV, the lowest energy that is looked at, so no onset is given. A clear window, in which it stays under 1 just above the plasmon, is looked for only where the plasmon lies under 5 eV.", "At 633 nm, by axis, ε is −3.1 + 12i across c and 13 + 14i along c. Depending on the polarisation, it reflects 51% across c and 43% along c, a contrast of 9 points by the unrounded values.", "Between 0.5 and 5 eV, a small sphere of it in water absorbs with its most prominent peak at 2.29 eV, where its cross-section for each volume is 20 μm² per μm³ and ε is −0.77 + 8.8i for the polarisation that absorbs most. By 5 eV that cross-section has risen further, to 61. The sphere's plasmon needs ε₁ near −3.5 and a small ε₂.", "From 0.40 eV to 1.36 eV the crystal is hyperbolic: ε₁ is negative for one polarisation and positive for another, and in both larger in size than ε₂. The loss matters least at 0.84 eV, where ε is −55 + 26i across c and 17 + 9.0i along c. Its lower end is set by the positive ε₁, and just beyond it ε is 12 + 12i along c. Its upper end is set by the negative ε₁, and just beyond it ε is −13 + 13i across c."]}, "run_times": {"this_property": ["Our DFT code, r²SCAN single point with independent-particle optics (8 atoms, 384 k-points, 54 empty bands): 19 min on 4 vCPUs (AMD EPYC)."]}}